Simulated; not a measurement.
{"conductor": "Mo3Si (A15)", "space_group": "Pm-3n (223)", "shape": "a free-standing (111) film with both faces ending in Si", "atoms_in_the_bare_cut's_repeat": "Mo9Si4", "nominal_thickness_nm_at_r²SCAN's_lattice": 0.46, "series": ["The (111) films of Mo3Si (A15) with both faces ending in Si"], "about": "The ballistic conductance counts the channels that are open along the current, with the atoms at rest. It's the most that this perfect periodic structure could pass, with ideal contacts, and isn't a resistivity: a real line conducts far less once it's longer than a mean free path, and roughness can scatter its surface's states most.", "method": "Plane-wave PAW DFT in VASP, in r²SCAN, PBEsol, RPBE and PBEsol+SOC, at 450 eV, with the datasets Si and Mo_pv, about 15 Å of vacuum and no dipole correction. The structure is r²SCAN's, and in PBEsol and RPBE it's scaled evenly to that method's own bulk volume, without being relaxed again. PBEsol+SOC adds spin–orbit coupling to PBEsol's converged potential, without further self-consistency. The self-consistent run, which gives the work function, has a Gaussian smearing of 0.06 eV, and k-points that span 60 Å or more. In its fixed potential we took the bands and their slopes at 162 k-points in r²SCAN, on a mesh that is 2 times as fine near the Fermi level. Our own script then continued each level linearly across its cell of that mesh, found the chemical potential at 300 K, and averaged the number of open channels over the electrons' energies. The bulk's values are calculated likewise, along the same direction. The nominal thickness is that of a layer that holds the conductor's atoms at the bulk's mean volume for an atom. The excess energy is at 0 K, over as much of the bulk crystal as its atoms make, with the rest as diamond Si. That is a lower bound, as the conductor may form a richer compound before it can stand beside that element. 1 fΩ m² is 10⁻¹⁵ Ω m², and one quantum is 77.5 µS.", "structure_found_by": "It's a flat cut through the crystal. It keeps r²SCAN's bulk lattice along its plane, in the shortest repeat. PBEsol relaxed all its atoms, both as cut and from a shaken start with no symmetry. The shaken one ended no lower, to within 6 meV, so r²SCAN then relaxed the other. Longer repeats and other packings weren't searched, so it needn't be the lowest form, and a real film might reconstruct or break up. r²SCAN's relaxation has 0.1 eV of smearing, and k-points that span 40 Å or more. With those it also tried a start with parallel moments and one with mixed signs. No moment of 0.1 μB stayed that lowers the cell by 3 meV, so the final runs start with no spin.", "tests": "Our sums gave free electrons' exact conductance within 1% in one, two and three dimensions, but they can miscount at a node or a small gap, usually upwards, unless the mesh there is very fine. Several metals' bulk conductances are within about 1% of those that a second code, our DFT code, gave by another method, and CoSi's and CuAl2's within 3%. A finer mesh moved most tested bulks' by at most about 1%. In seven films, of Cu, Ru, Mo, NiAl, MoP, CoSi and NbAs, a cutoff of 600 eV, 5 Å more vacuum, denser k-points or a finer mesh for the bands moved r²SCAN's conductance by at most 1.1%, its excess energy by 0.4% and its work function by 0.03 eV (0.7%). ", "lab_check": "The conductance hasn't been checked against measurements. The work functions missed our check, on 24 clean faces of ten elements, in films of 1.5 nm or more, against Derry, Kern and Worth's recommended values (as arXiv:1902.07811 quotes them). On average r²SCAN's were 0.28 eV (5.9%) off, PBEsol's 0.20 eV (4.2%) and RPBE's 0.41 eV (8.7%), mostly too low, where our mark was 5%. Their changes between faces were 38 to 43% off, against a mark of 35%, though about 89% had the right sign.", "results": {"r²SCAN": {"ballistic_conductance_along": {"[10-1]": {"in_quanta_of_2e2_over_h_per_nm_of_width": 1.74, "per_area_of_the_cross_section_per_fOhm_m2": 0.294, "the_bulk's_per_fOhm_m2": 0.781, "over_the_bulk's": 0.377, "quanta_with_the_chemical_potential_shifted_by_eV": {"-0.2": 1.08, "-0.1": 1.72, "+0.1": 2.46, "+0.2": 1.97}, "conductivity_over_the_bulk's_if_all_states_had_one_lifetime": 0.0975}, "[1-21]": {"in_quanta_of_2e2_over_h_per_nm_of_width": 1.79, "per_area_of_the_cross_section_per_fOhm_m2": 0.302, "the_bulk's_per_fOhm_m2": 0.793, "over_the_bulk's": 0.381, "quanta_with_the_chemical_potential_shifted_by_eV": {"-0.2": 1.09, "-0.1": 1.73, "+0.1": 2.56, "+0.2": 1.99}, "conductivity_over_the_bulk's_if_all_states_had_one_lifetime": 0.0975}}, "density_of_states_at_the_chemical_potential_per_eV_and_atom_of_the_conductor": 0.824, "the_bulk's_density_of_states": 0.44, "work_function_eV": 4.14, "excess_energy_eV_per_atom": 1.087, "excess_energy_per_nominal_surface_J_m2": 2.73}, "PBEsol": {"lengths_scaled_by": 0.9942, "ballistic_conductance_along": {"[10-1]": {"in_quanta_of_2e2_over_h_per_nm_of_width": 1.83, "per_area_of_the_cross_section_per_fOhm_m2": 0.311, "the_bulk's_per_fOhm_m2": 0.771, "over_the_bulk's": 0.404, "quanta_with_the_chemical_potential_shifted_by_eV": {"-0.2": 1.31, "-0.1": 2.0, "+0.1": 2.61, "+0.2": 1.8}, "conductivity_over_the_bulk's_if_all_states_had_one_lifetime": 0.0989}, "[1-21]": {"in_quanta_of_2e2_over_h_per_nm_of_width": 1.91, "per_area_of_the_cross_section_per_fOhm_m2": 0.324, "the_bulk's_per_fOhm_m2": 0.782, "over_the_bulk's": 0.414, "quanta_with_the_chemical_potential_shifted_by_eV": {"-0.2": 1.31, "-0.1": 2.01, "+0.1": 2.7, "+0.2": 1.8}, "conductivity_over_the_bulk's_if_all_states_had_one_lifetime": 0.0989}}, "density_of_states_at_the_chemical_potential_per_eV_and_atom_of_the_conductor": 1.02, "the_bulk's_density_of_states": 0.448, "work_function_eV": 4.18, "excess_energy_eV_per_atom": 1.133, "excess_energy_per_nominal_surface_J_m2": 2.88}, "RPBE": {"lengths_scaled_by": 1.0074, "ballistic_conductance_along": {"[10-1]": {"in_quanta_of_2e2_over_h_per_nm_of_width": 1.8, "per_area_of_the_cross_section_per_fOhm_m2": 0.302, "the_bulk's_per_fOhm_m2": 0.764, "over_the_bulk's": 0.396, "quanta_with_the_chemical_potential_shifted_by_eV": {"-0.2": 1.27, "-0.1": 1.85, "+0.1": 2.57, "+0.2": 1.85}, "conductivity_over_the_bulk's_if_all_states_had_one_lifetime": 0.102}, "[1-21]": {"in_quanta_of_2e2_over_h_per_nm_of_width": 1.88, "per_area_of_the_cross_section_per_fOhm_m2": 0.315, "the_bulk's_per_fOhm_m2": 0.775, "over_the_bulk's": 0.406, "quanta_with_the_chemical_potential_shifted_by_eV": {"-0.2": 1.27, "-0.1": 1.86, "+0.1": 2.69, "+0.2": 1.89}, "conductivity_over_the_bulk's_if_all_states_had_one_lifetime": 0.102}}, "density_of_states_at_the_chemical_potential_per_eV_and_atom_of_the_conductor": 1.01, "the_bulk's_density_of_states": 0.475, "work_function_eV": 3.99, "excess_energy_eV_per_atom": 0.957, "excess_energy_per_nominal_surface_J_m2": 2.37}, "PBEsol+SOC": {"lengths_scaled_by": 0.9942, "ballistic_conductance_along": {"[10-1]": {"in_quanta_of_2e2_over_h_per_nm_of_width": 1.73, "per_area_of_the_cross_section_per_fOhm_m2": 0.293, "the_bulk's_per_fOhm_m2": 0.763, "over_the_bulk's": 0.385, "quanta_with_the_chemical_potential_shifted_by_eV": {"-0.2": 1.33, "-0.1": 2.01, "+0.1": 2.49, "+0.2": 1.77}, "conductivity_over_the_bulk's_if_all_states_had_one_lifetime": 0.0937}, "[1-21]": {"in_quanta_of_2e2_over_h_per_nm_of_width": 1.8, "per_area_of_the_cross_section_per_fOhm_m2": 0.305, "the_bulk's_per_fOhm_m2": 0.775, "over_the_bulk's": 0.394, "quanta_with_the_chemical_potential_shifted_by_eV": {"-0.2": 1.31, "-0.1": 2.03, "+0.1": 2.57, "+0.2": 1.78}, "conductivity_over_the_bulk's_if_all_states_had_one_lifetime": 0.0937}}, "density_of_states_at_the_chemical_potential_per_eV_and_atom_of_the_conductor": 0.996, "the_bulk's_density_of_states": 0.446}}, "agreement_on_the_conductance_per_area": {"[10-1]": {"range_across_methods_as_percent_of_their_mean": 6, "it_is": "below the bulk's in every method"}, "[1-21]": {"range_across_methods_as_percent_of_their_mean": 7, "it_is": "below the bulk's in every method"}}, "inside_the_film": {"about": "In r²SCAN. The shares of the conductance along [10-1] weigh each state by its projections on the atoms' spheres, which favour d orbitals.", "layers": 7, "spacings_of_the_top_layers_in_the_bulk_and_here_A": [[0.706, 0.66], [0.706, 0.46], [0.706, 0.736]], "percent_of_the_conductance_by_layer_from_the_top": [["Si", 0.9], ["Mo3", 35.9], ["Si", 1.0], ["Mo3", 24.3], ["Si", 1.0], ["Mo3", 35.9], ["Si", 0.9]]}, "structure_in_r²SCAN": {"repeat_A": [[6.9142, 0.0, 0.0], [3.4571, 5.9879, 0.0]], "currents'_directions": {"[10-1]": [1.0, 0.0, 0.0], "[1-21]": [0.0, -1.0, 0.0]}, "atoms_A": [["Si", 0.0, 0.0, 7.745], ["Mo", 7.656, 5.623, 8.405], ["Mo", 5.131, 3.819, 8.405], ["Mo", 7.956, 2.534, 8.405], ["Si", 3.457, 1.996, 8.864], ["Mo", 2.573, 4.457, 9.6], ["Mo", 1.768, 0.0, 9.6], ["Mo", 6.03, 1.531, 9.6], ["Si", 6.914, 3.992, 10.336], ["Mo", 4.499, 3.454, 10.795], ["Mo", 1.673, 2.169, 10.795], ["Mo", 4.199, 0.365, 10.795], ["Si", 0.0, 0.0, 11.455]]}, "run_times": ["r²SCAN relaxation of a bulk crystal, in VASP, 4 runs (2 to 8 atoms): 14 to 105 s each on 16 vCPUs (AMD EPYC, Intel Xeon).", "r²SCAN bands of a bulk crystal, in VASP (8 atoms): 217 s on 32 vCPUs (Intel Xeon).", "PBEsol relaxation of a bulk crystal, in VASP, 4 runs (2 to 8 atoms): 5 to 57 s each on 16 vCPUs (AMD EPYC, Intel Xeon).", "PBEsol bands of a bulk crystal, in VASP (8 atoms): 180 s on 32 vCPUs (AMD EPYC).", "RPBE relaxation of a bulk crystal, in VASP, 4 runs (2 to 8 atoms): 10 to 67 s each on 16 vCPUs (AMD EPYC, Intel Xeon).", "RPBE bands of a bulk crystal, in VASP (8 atoms): 150 s on 32 vCPUs (AMD EPYC).", "PBEsol bands with spin–orbit coupling of a bulk crystal, in VASP (8 atoms): 660 s on 32 vCPUs (AMD EPYC).", "PBEsol relaxation of a film, in VASP, 2 runs (13 atoms): 459 to 994 s each on 16 vCPUs (AMD EPYC).", "r²SCAN relaxation of a film, in VASP (13 atoms): 449 s on 16 vCPUs (AMD EPYC).", "r²SCAN single point of a film, in VASP, 2 runs (13 atoms): 573 to 1,249 s each on 16 vCPUs (AMD EPYC).", "r²SCAN bands of a film, in VASP (13 atoms): 4,374 s on 16 vCPUs (Intel Xeon).", "r²SCAN single point of a bulk crystal, in VASP, 2 runs (2 to 8 atoms): 27 to 403 s each on 16 vCPUs (AMD EPYC).", "PBEsol bands of a film, in VASP (13 atoms): 1,841 s on 16 vCPUs (AMD EPYC).", "PBEsol single point of a bulk crystal, in VASP, 2 runs (2 to 8 atoms): 9 to 169 s each on 16 vCPUs (AMD EPYC, Intel Xeon).", "RPBE bands of a film, in VASP (13 atoms): 1,904 s on 16 vCPUs (AMD EPYC).", "RPBE single point of a bulk crystal, in VASP, 2 runs (2 to 8 atoms): 9 to 139 s each on 16 vCPUs (AMD EPYC).", "PBEsol bands with spin–orbit coupling of a film, in VASP (13 atoms): 7,502 s on 16 vCPUs (Intel Xeon)."]}